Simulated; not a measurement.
{"material": "amorphous La₀.₆Mg₀.₄O₁.₃ on GaN", "family": "amorphous insulators on GaN and silicon carbide", "design": {"channel": "GaN", "host": "La", "guest": "Mg", "share": 0.4, "nitrogen": 0}, "what": "one periodic stack of amorphous La₀.₆Mg₀.₄O₁.₃ and GaN(0001), with two interfaces", "formula": "Ga120La28Mg19H18N120O70", "method": "Quenched from the melt with the learned potential PET-MAD, and partly relaxed in r²SCAN with the channel's inner planes held. The barriers use this stack's line-up, HSE06 edges for the channel, and dielectric-dependent PBE0 edges for the vibrating glass. The channel is two mirrored halves, whose backs are capped with hydrogen and face each other across a gap.", "check_against_measurements": {"summary": "Barriers for holes were compared with 18 photoemission values from three groups, mostly of simple oxides on GaN. A change of insulator within one group's values was 0.63 eV off, against 1.03 eV for predicting no change, but among the metal oxides alone it was hardly better than predicting no change. Barriers for electrons failed the same check (1.6 eV off, no better than no change), and oxynitrides, the interface's own dipole and the other properties are unchecked.", "properties": {"barrier for holes": {"bar": "missed, with an error in a change of 0.63 eV, where 0.5 was allowed and predicting no change gives 1.03", "least_change_taken_as_resolved": "0.65 eV"}}, "failed": {"barrier for electrons": "an error in a change of 1.63 eV, against a bar of 0.50 and 1.60 for predicting no change"}}, "known_limit": "Against 12 measured cases on GaN and SiC, ten of this method's conduction edges were within about 0.8 eV, as often high as low. MgO's was about 3 eV too low, and that of an oxide of Al and Ti 1.5 eV too high. So a change in the barrier for electrons between insulators was no better than predicting none.", "caveats": ["By our own rule, a cell is partly crystallised if its cations' strongest Bragg peak is over half a perfect crystal's. Glassy ones have 0.15 to 0.4 of it, and some lie between.", "The hybrid's gaps of these glasses can miss those of real films by about 2 eV either way. Silica's is 9.9 eV against a measured 8.9 (Afanas'ev and Stesmans, 2000), and MgO's barriers on GaN are 2.3 eV for holes and 0.1 for electrons, against a measured 1.2 and 2.8 (Supardan and colleagues, 2019)."], "against_photoemission": "This very pair wasn't compared. In the check's La₂O₃ on GaN, the barrier for holes is 0.97 eV below one group's measured value. This design may miss by another amount.", "quench_ps": 13.8, "partly_crystallised": false, "strongest_bragg_peak_of_the_cations": 0.189, "barriers_ev": {"electrons": 1.548, "holes": 0.616}, "r2scan_gap_at_one_k_point_ev": 2.411, "largest_force_left_ev_angstrom": 0.071, "structure_from_learned_potential": {"lattice_angstrom": [[9.567, 5.524, 0.0], [-9.567, 5.524, 0.0], [0.0, 0.0, 47.897]], "sites_fractional": [["Ga", 0.9991, 0.4994, 0.5869], ["Ga", 0.1656, 0.8284, 0.5822], ["Ga", 0.0021, 0.9979, 0.5879], ["Ga", 0.1685, 0.3343, 0.5857], ["Ga", 0.3345, 0.6698, 0.586], ["Ga", 0.3386, 0.171, 0.5852], ["Ga", 0.498, 0.5037, 0.5881], ["Ga", 0.6736, 0.8378, 0.5856], ["Ga", 0.5074, 0.0009, 0.5722], ["Ga", 0.6691, 0.332, 0.5868], ["Ga", 0.8275, 0.6604, 0.5874], ["Ga", 0.8392, 0.167, 0.5875], ["N", 0.1666, 0.662, 0.5713], ["N", 0.3371, 0.0014, 0.5709], ["N", 0.1682, 0.1646, 0.5729], ["N", 0.335, 0.503, 0.5725], ["N", 0.5027, 0.831, 0.5709], ["N", 0.5042, 0.3385, 0.5733], ["N", 0.6661, 0.667, 0.5728], ["N", 0.8399, 0.0028, 0.5725], ["N", 0.6737, 0.1697, 0.5714], ["N", 0.8335, 0.4985, 0.5726], ["N", 0.9967, 0.83, 0.5731], ["N", 0.0012, 0.3338, 0.5725], ["Ga", 0.1662, 0.6644, 0.5312], ["Ga", 0.3303, 0.0006, 0.5297], ["Ga", 0.1658, 0.1662, 0.532], ["Ga", 0.3339, 0.4998, 0.532], ["Ga", 0.5, 0.8281, 0.5298], ["Ga", 0.5011, 0.3352, 0.5322], ["Ga", 0.6666, 0.6657, 0.5322], ["Ga", 0.8348, 0.0009, 0.532], ["Ga", 0.6727, 0.1724, 0.5301], ["Ga", 0.8343, 0.5008, 0.5321], ["Ga", 0.9976, 0.8328, 0.532], ["Ga", 0.0007, 0.334, 0.5321], ["N", 0.0, 0.5, 0.5182], ["N", 0.1667, 0.8333, 0.5182], ["N", 0.0, 0.0, 0.5182], ["N", 0.1667, 0.3333, 0.5182], ["N", 0.3333, 0.6667, 0.5182], ["N", 0.3333, 0.1667, 0.5182], ["N", 0.5, 0.5, 0.5182], ["N", 0.6667, 0.8333, 0.5182], ["N", 0.5, 0.0, 0.5182], ["N", 0.6667, 0.3333, 0.5182], ["N", 0.8333, 0.6667, 0.5182], ["N", 0.8333, 0.1667, 0.5182], ["Ga", 0.0, 0.5, 0.4773], ["Ga", 0.1667, 0.8333, 0.4773], ["Ga", 0.0, 0.0, 0.4773], ["Ga", 0.1667, 0.3333, 0.4773], ["Ga", 0.3333, 0.6667, 0.4773], ["Ga", 0.3333, 0.1667, 0.4773], ["Ga", 0.5, 0.5, 0.4773], ["Ga", 0.6667, 0.8333, 0.4773], ["Ga", 0.5, 0.0, 0.4773], ["Ga", 0.6667, 0.3333, 0.4773], ["Ga", 0.8333, 0.6667, 0.4773], ["Ga", 0.8333, 0.1667, 0.4773], ["N", 0.1667, 0.6667, 0.464], ["N", 0.3333, 1.0, 0.464], ["N", 0.1667, 0.1667, 0.464], ["N", 0.3333, 0.5, 0.464], ["N", 0.5, 0.8333, 0.464], ["N", 0.5, 0.3333, 0.464], ["N", 0.6667, 0.6667, 0.464], ["N", 0.8333, 1.0, 0.464], ["N", 0.6667, 0.1667, 0.464], ["N", 0.8333, 0.5, 0.464], ["N", 0.0, 0.8333, 0.464], ["N", 1.0, 0.3333, 0.464], ["Ga", 0.1667, 0.6667, 0.4231], ["Ga", 0.3333, 1.0, 0.4231], ["Ga", 0.1667, 0.1667, 0.4231], ["Ga", 0.3333, 0.5, 0.4231], ["Ga", 0.5, 0.8333, 0.4231], ["Ga", 0.5, 0.3333, 0.4231], ["Ga", 0.6667, 0.6667, 0.4231], ["Ga", 0.8333, 1.0, 0.4231], ["Ga", 0.6667, 0.1667, 0.4231], ["Ga", 0.8333, 0.5, 0.4231], ["Ga", 0.0, 0.8333, 0.4231], ["Ga", 1.0, 0.3333, 0.4231], ["N", 0.0, 0.5, 0.4098], ["N", 0.1667, 0.8333, 0.4098], ["N", 0.0, 0.0, 0.4098], ["N", 0.1667, 0.3333, 0.4098], ["N", 0.3333, 0.6667, 0.4098], ["N", 0.3333, 0.1667, 0.4098], ["N", 0.5, 0.5, 0.4098], ["N", 0.6667, 0.8333, 0.4098], ["N", 0.5, 0.0, 0.4098], ["N", 0.6667, 0.3333, 0.4098], ["N", 0.8333, 0.6667, 0.4098], ["N", 0.8333, 0.1667, 0.4098], ["Ga", 0.0, 0.5, 0.3689], ["Ga", 0.1667, 0.8333, 0.3689], ["Ga", 0.0, 0.0, 0.3689], ["Ga", 0.1667, 0.3333, 0.3689], ["Ga", 0.3333, 0.6667, 0.3689], ["Ga", 0.3333, 0.1667, 0.3689], ["Ga", 0.5, 0.5, 0.3689], ["Ga", 0.6667, 0.8333, 0.3689], ["Ga", 0.5, 0.0, 0.3689], ["Ga", 0.6667, 0.3333, 0.3689], ["Ga", 0.8333, 0.6667, 0.3689], ["Ga", 0.8333, 0.1667, 0.3689], ["N", 0.1667, 0.6667, 0.3555], ["N", 0.3333, 1.0, 0.3555], ["N", 0.1667, 0.1667, 0.3555], ["N", 0.3333, 0.5, 0.3555], ["N", 0.5, 0.8333, 0.3555], ["N", 0.5, 0.3333, 0.3555], ["N", 0.6667, 0.6667, 0.3555], ["N", 0.8333, 1.0, 0.3555], ["N", 0.6667, 0.1667, 0.3555], ["N", 0.8333, 0.5, 0.3555], ["N", 0.0, 0.8333, 0.3555], ["N", 1.0, 0.3333, 0.3555], ["H", 0.3333, 1.0, 0.3342], ["H", 0.1667, 0.1667, 0.3342], ["H", 0.3333, 0.5, 0.3342], ["H", 0.5, 0.8333, 0.3342], ["H", 0.6667, 0.6667, 0.3342], ["H", 0.6667, 0.1667, 0.3342], ["H", 0.8333, 0.5, 0.3342], ["H", 0.0, 0.8333, 0.3342], ["H", 1.0, 0.3333, 0.3342], ["Ga", 0.0057, 0.4991, 0.9977], ["Ga", 0.1651, 0.8369, 0.0004], ["Ga", 0.998, 0.9984, 0.9982], ["Ga", 0.1659, 0.3271, 0.9979], ["Ga", 0.3337, 0.6645, 0.001], ["Ga", 0.3415, 0.1691, 0.9988], ["Ga", 0.4994, 0.5011, 0.0017], ["Ga", 0.6661, 0.83, 0.0133], ["Ga", 0.4971, 0.9955, 0.0022], ["Ga", 0.669, 0.3388, 0.9991], ["Ga", 0.8341, 0.6646, 0.0002], ["Ga", 0.8279, 0.1648, 0.9975], ["N", 0.1671, 0.6682, 0.0127], ["N", 0.3331, 0.0002, 0.0141], ["N", 0.1674, 0.1623, 0.0118], ["N", 0.3283, 0.495, 0.0138], ["N", 0.4978, 0.8292, 0.016], ["N", 0.5035, 0.3366, 0.0138], ["N", 0.6693, 0.6639, 0.0154], ["N", 0.8334, 0.0018, 0.0135], ["N", 0.6652, 0.168, 0.0126], ["N", 0.8388, 0.5001, 0.013], ["N", 0.9967, 0.8337, 0.0136], ["N", 0.9985, 0.328, 0.0115], ["Ga", 0.1656, 0.6665, 0.0537], ["Ga", 0.3325, 0.0004, 0.0544], ["Ga", 0.1677, 0.1667, 0.0532], ["Ga", 0.3318, 0.4986, 0.0542], ["Ga", 0.496, 0.8327, 0.0565], ["Ga", 0.5005, 0.3327, 0.0542], ["Ga", 0.6672, 0.6622, 0.0563], ["Ga", 0.8383, 0.0052, 0.0553], ["Ga", 0.6673, 0.1679, 0.0537], ["Ga", 0.8345, 0.4994, 0.0537], ["Ga", 0.9997, 0.8337, 0.054], ["Ga", 0.0005, 0.3334, 0.053], ["N", 0.0, 0.5, 0.0676], ["N", 0.1667, 0.8333, 0.0676], ["N", 0.0, 0.0, 0.0676], ["N", 0.1667, 0.3333, 0.0676], ["N", 0.3333, 0.6667, 0.0676], ["N", 0.3333, 0.1667, 0.0676], ["N", 0.5, 0.5, 0.0676], ["N", 0.6667, 0.8333, 0.0676], ["N", 0.5, 0.0, 0.0676], ["N", 0.6667, 0.3333, 0.0676], ["N", 0.8333, 0.6667, 0.0676], ["N", 0.8333, 0.1667, 0.0676], ["Ga", 0.0, 0.5, 0.1084], ["Ga", 0.1667, 0.8333, 0.1084], ["Ga", 0.0, 0.0, 0.1084], ["Ga", 0.1667, 0.3333, 0.1084], ["Ga", 0.3333, 0.6667, 0.1084], ["Ga", 0.3333, 0.1667, 0.1084], ["Ga", 0.5, 0.5, 0.1084], ["Ga", 0.6667, 0.8333, 0.1084], ["Ga", 0.5, 0.0, 0.1084], ["Ga", 0.6667, 0.3333, 0.1084], ["Ga", 0.8333, 0.6667, 0.1084], ["Ga", 0.8333, 0.1667, 0.1084], ["N", 0.1667, 0.6667, 0.1218], ["N", 0.3333, 1.0, 0.1218], ["N", 0.1667, 0.1667, 0.1218], ["N", 0.3333, 0.5, 0.1218], ["N", 0.5, 0.8333, 0.1218], ["N", 0.5, 0.3333, 0.1218], ["N", 0.6667, 0.6667, 0.1218], ["N", 0.8333, 1.0, 0.1218], ["N", 0.6667, 0.1667, 0.1218], ["N", 0.8333, 0.5, 0.1218], ["N", 0.0, 0.8333, 0.1218], ["N", 1.0, 0.3333, 0.1218], ["Ga", 0.1667, 0.6667, 0.1627], ["Ga", 0.3333, 1.0, 0.1627], ["Ga", 0.1667, 0.1667, 0.1627], ["Ga", 0.3333, 0.5, 0.1627], ["Ga", 0.5, 0.8333, 0.1627], ["Ga", 0.5, 0.3333, 0.1627], ["Ga", 0.6667, 0.6667, 0.1627], ["Ga", 0.8333, 1.0, 0.1627], ["Ga", 0.6667, 0.1667, 0.1627], ["Ga", 0.8333, 0.5, 0.1627], ["Ga", 0.0, 0.8333, 0.1627], ["Ga", 1.0, 0.3333, 0.1627], ["N", 0.0, 0.5, 0.176], ["N", 0.1667, 0.8333, 0.176], ["N", 0.0, 0.0, 0.176], ["N", 0.1667, 0.3333, 0.176], ["N", 0.3333, 0.6667, 0.176], ["N", 0.3333, 0.1667, 0.176], ["N", 0.5, 0.5, 0.176], ["N", 0.6667, 0.8333, 0.176], ["N", 0.5, 0.0, 0.176], ["N", 0.6667, 0.3333, 0.176], ["N", 0.8333, 0.6667, 0.176], ["N", 0.8333, 0.1667, 0.176], ["Ga", 0.0, 0.5, 0.2169], ["Ga", 0.1667, 0.8333, 0.2169], ["Ga", 0.0, 0.0, 0.2169], ["Ga", 0.1667, 0.3333, 0.2169], ["Ga", 0.3333, 0.6667, 0.2169], ["Ga", 0.3333, 0.1667, 0.2169], ["Ga", 0.5, 0.5, 0.2169], ["Ga", 0.6667, 0.8333, 0.2169], ["Ga", 0.5, 0.0, 0.2169], ["Ga", 0.6667, 0.3333, 0.2169], ["Ga", 0.8333, 0.6667, 0.2169], ["Ga", 0.8333, 0.1667, 0.2169], ["N", 0.1667, 0.6667, 0.2303], ["N", 0.3333, 1.0, 0.2303], ["N", 0.1667, 0.1667, 0.2303], ["N", 0.3333, 0.5, 0.2303], ["N", 0.5, 0.8333, 0.2303], ["N", 0.5, 0.3333, 0.2303], ["N", 0.6667, 0.6667, 0.2303], ["N", 0.8333, 1.0, 0.2303], ["N", 0.6667, 0.1667, 0.2303], ["N", 0.8333, 0.5, 0.2303], ["N", 0.0, 0.8333, 0.2303], ["N", 1.0, 0.3333, 0.2303], ["H", 0.3333, 1.0, 0.2516], ["H", 0.1667, 0.1667, 0.2516], ["H", 0.3333, 0.5, 0.2516], ["H", 0.5, 0.8333, 0.2516], ["H", 0.6667, 0.6667, 0.2516], ["H", 0.6667, 0.1667, 0.2516], ["H", 0.8333, 0.5, 0.2516], ["H", 0.0, 0.8333, 0.2516], ["H", 1.0, 0.3333, 0.2516], ["Mg", 0.1212, 0.3825, 0.8606], ["La", 0.2967, 0.8031, 0.9356], ["Mg", 0.2002, 0.8974, 0.8826], ["O", 0.4729, 0.4468, 0.796], ["La", 0.593, 0.49, 0.9269], ["O", 0.9477, 0.3006, 0.8376], ["O", 0.3793, 0.1853, 0.9614], ["La", 0.6596, 0.6761, 0.8152], ["O", 0.2568, 0.9361, 0.6707], ["O", 0.0066, 0.0007, 0.6273], ["O", 0.4571, 0.6998, 0.8017], ["O", 0.2812, 0.1246, 0.7316], ["La", 0.2594, 0.289, 0.7622], ["O", 0.8, 0.1318, 0.9592], ["Mg", 0.3358, 0.5041, 0.9483], ["O", 0.4194, 0.8922, 0.7303], ["O", 0.665, 0.8764, 0.7384], ["La", 0.3889, 0.6696, 0.7532], ["Mg", 0.3198, 0.7572, 0.8119], ["O", 0.0027, 0.4964, 0.6256], ["O", 0.741, 0.0419, 0.8061], ["O", 0.2126, 0.4557, 0.7809], ["La", 0.8456, 0.9573, 0.7713], ["Mg", 0.3293, 0.5066, 0.8148], ["O", 0.8115, 0.5377, 0.9067], ["O", 0.7487, 0.6978, 0.7719], ["Mg", 0.1763, 0.5036, 0.6365], ["La", 0.4161, 0.056, 0.7627], ["O", 0.6688, 0.3153, 0.6249], ["O", 0.3941, 0.5241, 0.9091], ["O", 0.4946, 0.9589, 0.9652], ["La", 0.8621, 0.058, 0.844], ["Mg", 0.599, 0.0985, 0.8157], ["O", 0.0499, 0.8833, 0.908], ["O", 0.9422, 0.86, 0.728], ["O", 0.6721, 0.858, 0.623], ["Mg", 0.8388, 0.3252, 0.6426], ["O", 0.711, 0.5398, 0.8451], ["O", 0.4062, 0.9545, 0.8063], ["O", 0.0493, 0.6648, 0.6892], ["O", 0.3463, 0.684, 0.6247], ["La", 0.4995, 0.7373, 0.8842], ["O", 0.4545, 0.2984, 0.8952], ["O", 0.1515, 0.7257, 0.7883], ["O", 0.0582, 0.7511, 0.8558], ["O", 0.1547, 0.8574, 0.9624], ["O", 0.5932, 0.1885, 0.8511], ["La", 0.4094, 0.1558, 0.6917], ["La", 0.5869, 0.1465, 0.9367], ["O", 0.2036, 0.5106, 0.6761], ["La", 0.3788, 0.4556, 0.6824], ["O", 0.3472, 0.6677, 0.9631], ["O", 0.3396, 0.1514, 0.6234], ["La", 0.0484, 0.0678, 0.7061], ["La", 0.6827, 0.0623, 0.7072], ["Mg", 0.6387, 0.4647, 0.6396], ["O", 0.2753, 0.1324, 0.7928], ["O", 0.303, 0.3903, 0.8469], ["Mg", 0.0412, 0.4824, 0.6965], ["La", 0.8032, 0.3805, 0.8693], ["O", 0.5654, 0.9051, 0.9162], ["La", 0.4122, 0.9941, 0.6329], ["La", 0.7068, 0.7283, 0.7125], ["O", 0.0183, 0.1552, 0.7474], ["La", 0.6605, 0.4424, 0.7629], ["O", 0.5989, 0.228, 0.7257], ["La", 0.6909, 0.8798, 0.9483], ["La", 0.9912, 0.3079, 0.9268], ["O", 0.1208, 0.2452, 0.8948], ["La", 0.3119, 0.7641, 0.69], ["Mg", 0.1851, 0.1758, 0.637], ["O", 0.2978, 0.7766, 0.8863], ["O", 0.511, 0.5414, 0.9649], ["Mg", 0.3222, 0.3578, 0.8855], ["O", 0.505, 0.5209, 0.627], ["O", 0.2764, 0.0519, 0.8544], ["O", 0.6908, 0.735, 0.9135], ["O", 0.0123, 0.4948, 0.9589], ["O", 0.1906, 0.8298, 0.6195], ["O", 0.5716, 0.397, 0.6777], ["La", 0.8525, 0.7301, 0.8787], ["O", 0.9369, 0.9377, 0.8161], ["O", 0.2328, 0.2117, 0.6766], ["Mg", 0.522, 0.7009, 0.6396], ["O", 0.5118, 0.7013, 0.6809], ["O", 0.8304, 0.9843, 0.6837], ["O", 0.7716, 0.2372, 0.905], ["O", 0.6858, 0.3609, 0.9604], ["O", 0.3543, 0.0217, 0.9119], ["O", 0.835, 0.1649, 0.6254], ["Mg", 0.4433, 0.1301, 0.8787], ["La", 0.0119, 0.6893, 0.7401], ["O", 0.2089, 0.58, 0.8346], ["O", 0.1824, 0.3398, 0.6236], ["Mg", 0.9797, 0.8236, 0.946], ["O", 0.5823, 0.2396, 0.7913], ["O", 0.9693, 0.9842, 0.9596], ["O", 0.4278, 0.496, 0.7315], ["O", 0.8501, 0.3334, 0.685], ["O", 0.1786, 0.3245, 0.959], ["O", 0.5286, 0.0194, 0.6741], ["Mg", 0.8612, 0.5147, 0.9455], ["La", 0.2064, 0.1158, 0.9306], ["O", 0.1774, 0.6033, 0.7291], ["Mg", 0.7218, 0.3926, 0.6997], ["La", 0.0205, 0.7671, 0.6501], ["La", 0.1447, 0.9147, 0.8172], ["O", 0.8127, 0.6363, 0.6258], ["O", 0.8827, 0.4934, 0.768], ["Mg", 0.141, 0.6372, 0.8667], ["Mg", 0.834, 0.0033, 0.642], ["La", 0.4448, 0.2788, 0.8278], ["O", 0.8285, 0.6592, 0.9617], ["La", 0.0265, 0.4691, 0.7977], ["O", 0.7021, 0.8235, 0.8562], ["O", 0.7769, 0.5599, 0.7212], ["O", 0.0419, 0.4642, 0.8871]]}, "structure_after_r2scan": {"lattice_angstrom": [[9.567, 5.524, 0.0], [-9.567, 5.524, 0.0], [0.0, 0.0, 47.897]], "sites_fractional": [["Ga", 0.9984, 0.5004, 0.5867], ["Ga", 0.1637, 0.828, 0.5828], ["Ga", 0.0021, 0.9991, 0.5875], ["Ga", 0.1672, 0.3357, 0.5859], ["Ga", 0.3336, 0.6701, 0.5862], ["Ga", 0.3375, 0.1728, 0.585], ["Ga", 0.4972, 0.5051, 0.5879], ["Ga", 0.6729, 0.838, 0.5856], ["Ga", 0.5062, 0.0013, 0.5727], ["Ga", 0.6675, 0.3335, 0.5866], ["Ga", 0.827, 0.6614, 0.5878], ["Ga", 0.8378, 0.1683, 0.5872], ["N", 0.1664, 0.6633, 0.5714], ["N", 0.3357, 0.0017, 0.5712], ["N", 0.1675, 0.1665, 0.5727], ["N", 0.3338, 0.5036, 0.5724], ["N", 0.502, 0.8317, 0.571], ["N", 0.5032, 0.3397, 0.5729], ["N", 0.6661, 0.668, 0.5727], ["N", 0.839, 0.0037, 0.5724], ["N", 0.6721, 0.1705, 0.5714], ["N", 0.8328, 0.4997, 0.5725], ["N", 0.996, 0.8305, 0.573], ["N", 0.0001, 0.3346, 0.5724], ["Ga", 0.1662, 0.6645, 0.5314], ["Ga", 0.3301, 0.0005, 0.5301], ["Ga", 0.1656, 0.1667, 0.5321], ["Ga", 0.3337, 0.4998, 0.5321], ["Ga", 0.5, 0.8283, 0.5301], ["Ga", 0.5011, 0.3356, 0.5322], ["Ga", 0.6667, 0.6659, 0.5323], ["Ga", 0.8348, 0.001, 0.5321], ["Ga", 0.6725, 0.1723, 0.5304], ["Ga", 0.8342, 0.5011, 0.5322], ["Ga", 0.9973, 0.8326, 0.5321], ["Ga", 0.0006, 0.3341, 0.5321], ["N", 0.0, 0.5, 0.5182], ["N", 0.1667, 0.8333, 0.5182], ["N", 0.0, 0.0, 0.5182], ["N", 0.1667, 0.3333, 0.5182], ["N", 0.3333, 0.6667, 0.5182], ["N", 0.3333, 0.1667, 0.5182], ["N", 0.5, 0.5, 0.5182], ["N", 0.6667, 0.8333, 0.5182], ["N", 0.5, 0.0, 0.5182], ["N", 0.6667, 0.3333, 0.5182], ["N", 0.8333, 0.6667, 0.5182], ["N", 0.8333, 0.1667, 0.5182], ["Ga", 0.0, 0.5, 0.4773], ["Ga", 0.1667, 0.8333, 0.4773], ["Ga", 0.0, 0.0, 0.4773], ["Ga", 0.1667, 0.3333, 0.4773], ["Ga", 0.3333, 0.6667, 0.4773], ["Ga", 0.3333, 0.1667, 0.4773], ["Ga", 0.5, 0.5, 0.4773], ["Ga", 0.6667, 0.8333, 0.4773], ["Ga", 0.5, 0.0, 0.4773], ["Ga", 0.6667, 0.3333, 0.4773], ["Ga", 0.8333, 0.6667, 0.4773], ["Ga", 0.8333, 0.1667, 0.4773], ["N", 0.1667, 0.6667, 0.464], ["N", 0.3333, 1.0, 0.464], ["N", 0.1667, 0.1667, 0.464], ["N", 0.3333, 0.5, 0.464], ["N", 0.5, 0.8333, 0.464], ["N", 0.5, 0.3333, 0.464], ["N", 0.6667, 0.6667, 0.464], ["N", 0.8333, 1.0, 0.464], ["N", 0.6667, 0.1667, 0.464], ["N", 0.8333, 0.5, 0.464], ["N", 0.0, 0.8333, 0.464], ["N", 1.0, 0.3333, 0.464], ["Ga", 0.1667, 0.6667, 0.4231], ["Ga", 0.3333, 1.0, 0.4231], ["Ga", 0.1667, 0.1667, 0.4231], ["Ga", 0.3333, 0.5, 0.4231], ["Ga", 0.5, 0.8333, 0.4231], ["Ga", 0.5, 0.3333, 0.4231], ["Ga", 0.6667, 0.6667, 0.4231], ["Ga", 0.8333, 1.0, 0.4231], ["Ga", 0.6667, 0.1667, 0.4231], ["Ga", 0.8333, 0.5, 0.4231], ["Ga", 0.0, 0.8333, 0.4231], ["Ga", 1.0, 0.3333, 0.4231], ["N", 0.0, 0.5, 0.4098], ["N", 0.1667, 0.8333, 0.4098], ["N", 0.0, 0.0, 0.4098], ["N", 0.1667, 0.3333, 0.4098], ["N", 0.3333, 0.6667, 0.4098], ["N", 0.3333, 0.1667, 0.4098], ["N", 0.5, 0.5, 0.4098], ["N", 0.6667, 0.8333, 0.4098], ["N", 0.5, 0.0, 0.4098], ["N", 0.6667, 0.3333, 0.4098], ["N", 0.8333, 0.6667, 0.4098], ["N", 0.8333, 0.1667, 0.4098], ["Ga", 0.0, 0.5, 0.3689], ["Ga", 0.1667, 0.8333, 0.3689], ["Ga", 0.0, 0.0, 0.3689], ["Ga", 0.1667, 0.3333, 0.3689], ["Ga", 0.3333, 0.6667, 0.3689], ["Ga", 0.3333, 0.1667, 0.3689], ["Ga", 0.5, 0.5, 0.3689], ["Ga", 0.6667, 0.8333, 0.3689], ["Ga", 0.5, 0.0, 0.3689], ["Ga", 0.6667, 0.3333, 0.3689], ["Ga", 0.8333, 0.6667, 0.3689], ["Ga", 0.8333, 0.1667, 0.3689], ["N", 0.1667, 0.6667, 0.3555], ["N", 0.3333, 1.0, 0.3555], ["N", 0.1667, 0.1667, 0.3555], ["N", 0.3333, 0.5, 0.3555], ["N", 0.5, 0.8333, 0.3555], ["N", 0.5, 0.3333, 0.3555], ["N", 0.6667, 0.6667, 0.3555], ["N", 0.8333, 1.0, 0.3555], ["N", 0.6667, 0.1667, 0.3555], ["N", 0.8333, 0.5, 0.3555], ["N", 0.0, 0.8333, 0.3555], ["N", 1.0, 0.3333, 0.3555], ["H", 0.3333, 1.0, 0.3342], ["H", 0.1667, 0.1667, 0.3342], ["H", 0.3333, 0.5, 0.3342], ["H", 0.5, 0.8333, 0.3342], ["H", 0.6667, 0.6667, 0.3342], ["H", 0.6667, 0.1667, 0.3342], ["H", 0.8333, 0.5, 0.3342], ["H", 0.0, 0.8333, 0.3342], ["H", 1.0, 0.3333, 0.3342], ["Ga", 0.004, 0.5, 0.9977], ["Ga", 0.163, 0.8367, 0.0002], ["Ga", 0.997, 0.9989, 0.9983], ["Ga", 0.1642, 0.3277, 0.998], ["Ga", 0.3325, 0.665, 0.0008], ["Ga", 0.3391, 0.1692, 0.9989], ["Ga", 0.4975, 0.5007, 0.0015], ["Ga", 0.6662, 0.8305, 0.0129], ["Ga", 0.4957, 0.9965, 0.0022], ["Ga", 0.6676, 0.3398, 0.999], ["Ga", 0.833, 0.6648, 0.0002], ["Ga", 0.8263, 0.1652, 0.9975], ["N", 0.1662, 0.6687, 0.0129], ["N", 0.3312, 0.0001, 0.0141], ["N", 0.1662, 0.1633, 0.0122], ["N", 0.3273, 0.4958, 0.0139], ["N", 0.498, 0.8301, 0.0157], ["N", 0.502, 0.3368, 0.0139], ["N", 0.6678, 0.6638, 0.0153], ["N", 0.8326, 0.0026, 0.0137], ["N", 0.6638, 0.1689, 0.0128], ["N", 0.8376, 0.5006, 0.0132], ["N", 0.9954, 0.834, 0.0138], ["N", 0.9971, 0.329, 0.0117], ["Ga", 0.1654, 0.6666, 0.0535], ["Ga", 0.3321, 0.0003, 0.0542], ["Ga", 0.1674, 0.1669, 0.0531], ["Ga", 0.3315, 0.4986, 0.0541], ["Ga", 0.496, 0.8328, 0.0562], ["Ga", 0.5003, 0.3328, 0.054], ["Ga", 0.6671, 0.6623, 0.056], ["Ga", 0.8382, 0.0053, 0.055], ["Ga", 0.6671, 0.1681, 0.0535], ["Ga", 0.8344, 0.4995, 0.0536], ["Ga", 0.9996, 0.8337, 0.0539], ["Ga", 0.0003, 0.3335, 0.0529], ["N", 0.0, 0.5, 0.0676], ["N", 0.1667, 0.8333, 0.0676], ["N", 0.0, 0.0, 0.0676], ["N", 0.1667, 0.3333, 0.0676], ["N", 0.3333, 0.6667, 0.0676], ["N", 0.3333, 0.1667, 0.0676], ["N", 0.5, 0.5, 0.0676], ["N", 0.6667, 0.8333, 0.0676], ["N", 0.5, 0.0, 0.0676], ["N", 0.6667, 0.3333, 0.0676], ["N", 0.8333, 0.6667, 0.0676], ["N", 0.8333, 0.1667, 0.0676], ["Ga", 0.0, 0.5, 0.1084], ["Ga", 0.1667, 0.8333, 0.1084], ["Ga", 0.0, 0.0, 0.1084], ["Ga", 0.1667, 0.3333, 0.1084], ["Ga", 0.3333, 0.6667, 0.1084], ["Ga", 0.3333, 0.1667, 0.1084], ["Ga", 0.5, 0.5, 0.1084], ["Ga", 0.6667, 0.8333, 0.1084], ["Ga", 0.5, 0.0, 0.1084], ["Ga", 0.6667, 0.3333, 0.1084], ["Ga", 0.8333, 0.6667, 0.1084], ["Ga", 0.8333, 0.1667, 0.1084], ["N", 0.1667, 0.6667, 0.1218], ["N", 0.3333, 1.0, 0.1218], ["N", 0.1667, 0.1667, 0.1218], ["N", 0.3333, 0.5, 0.1218], ["N", 0.5, 0.8333, 0.1218], ["N", 0.5, 0.3333, 0.1218], ["N", 0.6667, 0.6667, 0.1218], ["N", 0.8333, 1.0, 0.1218], ["N", 0.6667, 0.1667, 0.1218], ["N", 0.8333, 0.5, 0.1218], ["N", 0.0, 0.8333, 0.1218], ["N", 1.0, 0.3333, 0.1218], ["Ga", 0.1667, 0.6667, 0.1627], ["Ga", 0.3333, 1.0, 0.1627], ["Ga", 0.1667, 0.1667, 0.1627], ["Ga", 0.3333, 0.5, 0.1627], ["Ga", 0.5, 0.8333, 0.1627], ["Ga", 0.5, 0.3333, 0.1627], ["Ga", 0.6667, 0.6667, 0.1627], ["Ga", 0.8333, 1.0, 0.1627], ["Ga", 0.6667, 0.1667, 0.1627], ["Ga", 0.8333, 0.5, 0.1627], ["Ga", 0.0, 0.8333, 0.1627], ["Ga", 1.0, 0.3333, 0.1627], ["N", 0.0, 0.5, 0.176], ["N", 0.1667, 0.8333, 0.176], ["N", 0.0, 0.0, 0.176], ["N", 0.1667, 0.3333, 0.176], ["N", 0.3333, 0.6667, 0.176], ["N", 0.3333, 0.1667, 0.176], ["N", 0.5, 0.5, 0.176], ["N", 0.6667, 0.8333, 0.176], ["N", 0.5, 0.0, 0.176], ["N", 0.6667, 0.3333, 0.176], ["N", 0.8333, 0.6667, 0.176], ["N", 0.8333, 0.1667, 0.176], ["Ga", 0.0, 0.5, 0.2169], ["Ga", 0.1667, 0.8333, 0.2169], ["Ga", 0.0, 0.0, 0.2169], ["Ga", 0.1667, 0.3333, 0.2169], ["Ga", 0.3333, 0.6667, 0.2169], ["Ga", 0.3333, 0.1667, 0.2169], ["Ga", 0.5, 0.5, 0.2169], ["Ga", 0.6667, 0.8333, 0.2169], ["Ga", 0.5, 0.0, 0.2169], ["Ga", 0.6667, 0.3333, 0.2169], ["Ga", 0.8333, 0.6667, 0.2169], ["Ga", 0.8333, 0.1667, 0.2169], ["N", 0.1667, 0.6667, 0.2303], ["N", 0.3333, 1.0, 0.2303], ["N", 0.1667, 0.1667, 0.2303], ["N", 0.3333, 0.5, 0.2303], ["N", 0.5, 0.8333, 0.2303], ["N", 0.5, 0.3333, 0.2303], ["N", 0.6667, 0.6667, 0.2303], ["N", 0.8333, 1.0, 0.2303], ["N", 0.6667, 0.1667, 0.2303], ["N", 0.8333, 0.5, 0.2303], ["N", 0.0, 0.8333, 0.2303], ["N", 1.0, 0.3333, 0.2303], ["H", 0.3333, 1.0, 0.2516], ["H", 0.1667, 0.1667, 0.2516], ["H", 0.3333, 0.5, 0.2516], ["H", 0.5, 0.8333, 0.2516], ["H", 0.6667, 0.6667, 0.2516], ["H", 0.6667, 0.1667, 0.2516], ["H", 0.8333, 0.5, 0.2516], ["H", 0.0, 0.8333, 0.2516], ["H", 1.0, 0.3333, 0.2516], ["Mg", 0.1117, 0.3843, 0.8612], ["La", 0.29, 0.8031, 0.9353], ["Mg", 0.1906, 0.898, 0.8827], ["O", 0.4636, 0.4473, 0.7963], ["La", 0.5899, 0.4951, 0.9262], ["O", 0.9351, 0.3035, 0.839], ["O", 0.3719, 0.1832, 0.9616], ["La", 0.6491, 0.6818, 0.8137], ["O", 0.249, 0.9421, 0.6704], ["O", 0.0071, 0.0036, 0.6265], ["O", 0.4442, 0.6971, 0.804], ["O", 0.2811, 0.129, 0.7323], ["La", 0.2485, 0.2863, 0.7629], ["O", 0.7967, 0.1328, 0.9596], ["Mg", 0.3307, 0.5043, 0.9479], ["O", 0.3473, 0.8545, 0.7338], ["O", 0.6741, 0.9213, 0.7352], ["La", 0.3396, 0.6495, 0.7557], ["Mg", 0.3152, 0.7601, 0.8149], ["O", 0.0012, 0.4973, 0.6251], ["O", 0.7325, 0.0466, 0.8067], ["O", 0.1953, 0.4449, 0.7838], ["La", 0.8333, 0.9712, 0.7706], ["Mg", 0.3176, 0.5036, 0.8164], ["O", 0.8089, 0.5466, 0.9065], ["O", 0.702, 0.7094, 0.7668], ["Mg", 0.1742, 0.5072, 0.6371], ["La", 0.406, 0.0507, 0.7635], ["O", 0.6649, 0.3179, 0.6246], ["O", 0.3878, 0.5275, 0.9088], ["O", 0.49, 0.9591, 0.9653], ["La", 0.8572, 0.0597, 0.8433], ["Mg", 0.5918, 0.1026, 0.8167], ["O", 0.0419, 0.8857, 0.908], ["O", 0.9348, 0.8592, 0.7291], ["O", 0.6725, 0.8583, 0.623], ["Mg", 0.8365, 0.3308, 0.6415], ["O", 0.695, 0.5448, 0.8464], ["O", 0.3974, 0.9577, 0.8088], ["O", 0.0538, 0.6716, 0.6897], ["O", 0.3455, 0.6853, 0.6247], ["La", 0.4915, 0.7402, 0.8836], ["O", 0.4455, 0.2986, 0.8968], ["O", 0.1583, 0.7227, 0.7883], ["O", 0.0495, 0.7501, 0.8558], ["O", 0.1466, 0.851, 0.9624], ["O", 0.5859, 0.1929, 0.8521], ["La", 0.4076, 0.1605, 0.6926], ["La", 0.5753, 0.1483, 0.9366], ["O", 0.2001, 0.5194, 0.677], ["La", 0.3724, 0.4585, 0.6838], ["O", 0.3453, 0.6696, 0.963], ["O", 0.3382, 0.1571, 0.623], ["La", 0.047, 0.0641, 0.7066], ["La", 0.7087, 0.0899, 0.7027], ["Mg", 0.634, 0.4663, 0.6397], ["O", 0.2675, 0.129, 0.7931], ["O", 0.2903, 0.384, 0.8476], ["Mg", 0.0334, 0.4837, 0.6972], ["La", 0.7953, 0.3844, 0.8694], ["O", 0.5581, 0.9112, 0.9156], ["La", 0.4054, 0.9973, 0.6334], ["La", 0.6927, 0.7301, 0.7172], ["O", 0.0132, 0.1591, 0.7461], ["La", 0.6468, 0.4399, 0.7631], ["O", 0.5977, 0.2321, 0.7253], ["La", 0.6782, 0.8818, 0.948], ["La", 0.9839, 0.3085, 0.9271], ["O", 0.113, 0.244, 0.8961], ["La", 0.3124, 0.7726, 0.6897], ["Mg", 0.1834, 0.1789, 0.6374], ["O", 0.2899, 0.7787, 0.8863], ["O", 0.5051, 0.5397, 0.9648], ["Mg", 0.3135, 0.3578, 0.8861], ["O", 0.5036, 0.5238, 0.6263], ["O", 0.2655, 0.0531, 0.8549], ["O", 0.6848, 0.7405, 0.9135], ["O", 0.008, 0.4963, 0.9591], ["O", 0.1841, 0.8289, 0.6201], ["O", 0.5678, 0.4022, 0.6778], ["La", 0.8433, 0.7358, 0.8775], ["O", 0.9229, 0.9286, 0.8151], ["O", 0.2302, 0.2146, 0.6767], ["Mg", 0.5212, 0.7028, 0.6401], ["O", 0.5087, 0.703, 0.6813], ["O", 0.8421, 0.0012, 0.6815], ["O", 0.764, 0.2477, 0.9065], ["O", 0.6812, 0.3623, 0.9606], ["O", 0.3449, 0.022, 0.912], ["O", 0.8303, 0.1671, 0.6251], ["Mg", 0.4329, 0.1321, 0.8789], ["La", 0.011, 0.6923, 0.7414], ["O", 0.1978, 0.5773, 0.8363], ["O", 0.1777, 0.3416, 0.6238], ["Mg", 0.9727, 0.8228, 0.9455], ["O", 0.5756, 0.2393, 0.7912], ["O", 0.9701, 0.9862, 0.9601], ["O", 0.4024, 0.4917, 0.7322], ["O", 0.8446, 0.3402, 0.6837], ["O", 0.1737, 0.3256, 0.9594], ["O", 0.5175, 0.0153, 0.675], ["Mg", 0.8565, 0.5144, 0.9448], ["La", 0.1968, 0.1162, 0.9304], ["O", 0.1187, 0.5544, 0.7346], ["Mg", 0.7172, 0.3996, 0.6998], ["La", 0.0161, 0.7729, 0.6517], ["La", 0.1374, 0.9143, 0.8174], ["O", 0.8117, 0.6381, 0.6261], ["O", 0.8661, 0.5284, 0.7764], ["Mg", 0.1309, 0.637, 0.8678], ["Mg", 0.8365, 0.0072, 0.6407], ["La", 0.4365, 0.2798, 0.828], ["O", 0.8252, 0.6587, 0.962], ["La", 0.0134, 0.473, 0.7987], ["O", 0.6919, 0.8277, 0.8557], ["O", 0.7742, 0.5612, 0.7227], ["O", 0.0357, 0.466, 0.8888]]}, "definitions": "The barrier for holes is the channel's valence edge less the insulator's, and that for electrons is the insulator's conduction edge less the channel's. By our own rule, the glass's valence edge passes over one filled level for every 20 anions, which in oxides usually puts it 0.2 to 0.7 eV under the highest, and with nitrogen can put it further. Its conduction edge passes over up to as many empty levels that are spread over fewer than ten atoms.", "run_times": ["r²SCAN and HSE06 on the channel's crystal (4 atoms): 11 s on 16 vCPUs (Intel Xeon).", "melt, quench and vibrations of the glass with PET-MAD, 6 runs (99 atoms): 1,630 to 2,164 s each on 4 vCPUs (AMD EPYC).", "r²SCAN relaxation of the glass in the DFT code, 6 runs (99 atoms): 138 to 864 s each on 16 vCPUs (AMD EPYC, Intel Xeon).", "levels of the glass in the DFT code, once with HSE06 and twice with dielectric-dependent PBE0, 6 runs (99 atoms): 284 to 482 s each on 16 vCPUs (AMD EPYC, Intel Xeon).", "melt and quench of the insulator on the channel with PET-MAD, 10 runs (285 atoms): 633 to 2,396 s each on 16 vCPUs (AMD EPYC, Intel Xeon).", "r²SCAN relaxation of the stack in the DFT code, 10 runs (375 atoms): 370 to 866 s each on 16 vCPUs (AMD EPYC, Intel Xeon)."]}